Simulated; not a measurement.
{"material": "Fm-3m Co₂MnSi(111) on R-3m Sb(0001)", "family": "joints between two conductors", "design": {"substrate": "Sb", "film": "Co2MnSi", "fit": 1}, "method": "One abrupt interface between two stoichiometric slabs in vacuum, at 0 K, with the film strained to the substrate. Indices are on the axes of each space group's standard setting. Each crystal was relaxed beforehand in r²SCAN+rVV10 in VASP. The learned potential PET-MAD ranked its faces and endings, and with D3 chose the arrangement, and but for magnetic metals and some other magnets set the film's thinning and inner displacements and each slab's far face, which DFT holds as they are. r²SCAN+rVV10 in our DFT code (PAW, 480 eV, dipole correction) relaxed up to 6 Å on each side of the interface, and the same atoms of each slab alone, for up to three pairs of endings. The values are those of the pair with the highest work of separation less the cost of its two cuts, which is the potential's less what the bare slabs gain in DFT.", "check_against_measurements": {"summary": "The works were compared with published values for 30 pairs. The 6 pairs of solid elements, whose values rest on estimated surface energies, were 0.27 J/m² off (root mean square), but the 24 of a metal on a carbide, nitride or boride, mostly measured as liquid drops and then raised by 28% (the median by which the solid metals' calculated surface energies exceed their liquids' measured surface tensions), were 1.3 J/m² too high on average, and their differences hardly beat predicting none (1.15 against 1.26 J/m²). The work functions of 41 faces, nearly all of elements, were 0.31 eV off, and 0.11 eV too low on average. Works between other compounds, and the distance, are unchecked. About a fifth of the library was added after this comparison: most of its magnets, ordered alloys and semimetals, every crystal of over 24 atoms, and those with Pr, Nd or a noble gas.", "properties": {"work of separation": {"bar": "missed, with an error in a change of 1.18 J/m², against a bar of 0.45 and 1.44 for predicting no change", "least_change_taken_as_resolved": "1.45 J/m²"}, "contact potential": {"bar": "missed, with an error in a change of 0.41 eV, against a bar of 0.30 and 0.82 for predicting no change", "least_change_taken_as_resolved": "0.45 eV"}}}, "warnings": ["Nothing tests how far the two crystals would react in time, or whether this interface could be grown. Other faces, endings or oxygen contents can give very different values."], "caution": "Some of these results are doubtful; see the notes after them.", "substrate": {"formula": "Sb", "space_group": "R-3m", "lattice_lengths_A": [4.33, 4.33, 11.337], "face": "(0001)", "cells_in_the_ending": 1, "outer_planes_before_relaxing": "Sb, Sb at 1.5 Å", "bare_work_function_eV": 4.27}, "film": {"formula": "Co2MnSi", "space_group": "Fm-3m", "lattice_lengths_A": [5.573, 5.573, 5.573], "face": "(111)", "cells_in_the_ending": 1, "outer_planes_before_relaxing": "Co, Mn at 0.8 Å, Co at 1.6 Å, Si at 2.4 Å", "on_the_relaxed_bare_face": "each element's outermost atom lies at a depth of 0.0 Å for Co, 0.9 Å for Mn and 2.5 Å for Si", "note": "The lattice lengths are the unstrained crystal's, and the bare levels the strained film's.", "bare_work_function_eV": 3.55}, "fit": "4 cells of Co₂MnSi(111) on 3 of Sb(0001), with [1-10] along [10-10], in 48.7 Å² and 88 atoms; the film is strained by −4.9% and −4.9% in the plane and +5.3% along its normal", "values": {"work_of_separation_J_per_m2": 2.39, "shortest_distance_across_A": 2.54, "contact_potential_eV": -0.72}, "standard_errors": {}, "definitions": {"work_of_separation_J_per_m2": "The energy to part the interface into two relaxed slabs, with the film still strained.", "shortest_distance_across_A": "The shortest distance between an atom of the substrate and one of the film.", "contact_potential_eV": "The film's work function less the substrate's, on the bare faces that join."}, "search": ["the learned potential PET-MAD, with D3's dispersion, relaxed 30 placings of 3 pairs of endings, and has a work of separation of 2.59 J/m² for this one", "Sb ends, before relaxing and in one cell of its face, in Sb, Sb at 1.5 Å", "Co₂MnSi ends, before relaxing and in one cell of its face, in Co, Mn at 0.8 Å, Co at 1.6 Å, Si at 2.4 Å", "the potential has no spin, and was given Ni in place of Co", "in the search, ferromagnetic Co₂MnSi kept its bulk's structure throughout"], "other_endings": ["in the same DFT with Co₂MnSi ending in Mn, Co at 0.8 Å, Si at 1.6 Å, Co at 2.4 Å, which ranks 0.21 J/m² behind: contact potential −0.34 eV and work of separation 1.83 J/m², with a bare work function of 3.92 eV for Co₂MnSi and Co–Sb nearest across (its joined cell's furthest atom, of Sb, moved 1.74 Å; less sure, for a rearranged joined cell)"], "bonding": "shortest distance across 2.54 Å (Mn–Sb, the film's atom first); contacts within 1.17 times their covalent radii and 0.7 Å of both atoms' shortest: Mn–Sb 8.2 per nm² at 2.54–2.55 Å, Co–Sb 24.6 per nm² at 2.60–2.84 Å", "structure": {"cell_A": [[0.0, 7.499, 0.0], [-6.494, -3.75, 0.0], [0.0, 0.0, 40.96]], "symbols": "Sb Sb Sb Sb Sb Sb Sb Sb Sb Sb Sb Sb Sb Sb Sb Sb Sb Sb Sb Sb Sb Sb Sb Sb Si Co Mn Co Si Co Mn Co Si Co Mn Co Si Co Mn Co Si Co Mn Co Si Co Mn Co Si Co Mn Co Si Co Mn Co Si Co Mn Co Si Co Mn Co Si Co Mn Co Si Co Mn Co Si Co Mn Co Si Co Mn Co Si Co Mn Co Si Co Mn Co", "substrate_atoms": 24, "positions_from_the_learned_potential_A": [[-4.33, 0.01, 6.75], [-2.16, 1.25, 8.25], [-4.32, 2.5, 10.57], [-2.16, 3.75, 12.06], [-2.16, 1.25, 14.32], [-4.31, 2.48, 15.85], [-4.33, 0.0, 17.97], [-3.16, 1.9, 19.9], [-6.49, -3.74, 6.75], [-4.33, -2.49, 8.25], [-6.49, -1.25, 10.57], [-4.33, -0.0, 12.06], [-4.33, 5.0, 14.32], [-6.49, -1.23, 15.85], [-6.48, -3.74, 19.91], [-3.25, 5.56, 19.9], [-2.16, 3.75, 6.75], [-6.49, 1.25, 8.25], [-2.16, -1.25, 10.57], [-0.0, 7.5, 12.06], [-6.49, 1.25, 14.32], [-2.19, -1.26, 15.85], [-2.16, 3.75, 17.86], [-0.05, 3.82, 19.9], [-1.07, 5.64, 34.21], [-2.15, 0.01, 33.36], [-3.24, -1.86, 32.51], [-1.07, 5.64, 31.67], [-2.15, 0.01, 30.82], [-3.24, -1.86, 29.97], [-1.07, 5.64, 29.12], [-2.15, 0.01, 28.28], [-3.24, -1.86, 27.43], [-1.07, 5.64, 26.58], [-2.15, 0.01, 25.74], [-3.24, -1.86, 24.89], [-1.07, 5.64, 24.04], [-2.15, 0.01, 23.19], [-3.24, -1.86, 22.35], [-1.07, 5.64, 21.5], [-1.07, 1.89, 34.21], [-2.15, 3.76, 33.36], [-3.24, 1.89, 32.51], [-1.07, 1.89, 31.67], [-2.15, 3.76, 30.82], [-3.24, 1.89, 29.97], [-1.07, 1.89, 29.12], [-2.15, 3.76, 28.28], [-3.24, 1.89, 27.43], [-1.07, 1.89, 26.58], [-2.15, 3.76, 25.74], [-3.24, 1.89, 24.89], [-1.07, 1.89, 24.04], [-2.15, 3.76, 23.19], [-3.24, 1.89, 22.35], [-1.07, 1.89, 21.5], [-4.32, 3.76, 34.21], [-5.4, -1.86, 33.36], [-6.48, -3.74, 32.51], [-4.32, 3.76, 31.67], [-5.4, -1.86, 30.82], [-6.48, -3.74, 29.97], [-4.32, 3.76, 29.12], [-5.4, -1.86, 28.28], [-6.48, -3.74, 27.43], [-4.32, 3.76, 26.58], [-5.4, -1.86, 25.74], [-6.48, -3.74, 24.89], [-4.32, 3.76, 24.04], [-5.4, -1.86, 23.19], [-6.48, -3.74, 22.35], [-4.32, 3.76, 21.5], [-4.32, 0.01, 34.21], [-5.4, 1.89, 33.36], [-6.48, 0.01, 32.51], [-4.32, 0.01, 31.67], [-5.4, 1.89, 30.82], [-6.48, 0.01, 29.97], [-4.32, 0.01, 29.12], [-5.4, 1.89, 28.28], [-6.48, 0.01, 27.43], [-4.32, 0.01, 26.58], [-5.4, 1.89, 25.74], [-6.48, 0.01, 24.89], [-4.32, 0.01, 24.04], [-5.4, 1.89, 23.19], [-6.48, 0.01, 22.35], [-4.32, 0.01, 21.5]], "relaxed_positions_A": [[-4.33, 0.01, 6.75], [-2.16, 1.25, 8.25], [-4.32, 2.5, 10.57], [-2.16, 3.75, 12.06], [-2.16, 1.25, 14.32], [-4.32, 2.5, 15.87], [-4.32, 0.0, 18.3], [-3.12, 2.02, 19.95], [-6.49, -3.74, 6.75], [-4.33, -2.49, 8.25], [-6.49, -1.25, 10.57], [-4.33, 0.0, 12.06], [-4.33, 5.0, 14.32], [-6.5, -1.25, 15.87], [-6.49, -3.75, 19.92], [-3.18, 5.45, 19.95], [-2.16, 3.75, 6.75], [-6.49, 1.25, 8.25], [-2.16, -1.25, 10.57], [0.0, 7.5, 12.06], [-6.49, 1.25, 14.32], [-2.17, -1.26, 15.86], [-2.16, 3.75, 17.79], [-0.18, 3.79, 19.95], [-1.07, 5.63, 34.17], [-2.16, 0.0, 33.32], [-3.24, -1.87, 32.47], [-1.07, 5.63, 31.63], [-2.16, 0.0, 30.78], [-3.24, -1.87, 29.93], [-1.07, 5.63, 29.08], [-2.16, 0.0, 28.24], [-3.24, -1.87, 27.39], [-1.07, 5.63, 26.61], [-2.16, 0.0, 25.76], [-3.24, -1.87, 24.92], [-1.07, 5.63, 24.05], [-2.14, 0.0, 23.32], [-3.25, -1.87, 22.49], [-1.07, 5.66, 21.51], [-1.07, 1.88, 34.17], [-2.16, 3.75, 33.32], [-3.24, 1.88, 32.47], [-1.07, 1.88, 31.63], [-2.16, 3.75, 30.78], [-3.24, 1.88, 29.93], [-1.07, 1.88, 29.08], [-2.16, 3.75, 28.24], [-3.24, 1.88, 27.39], [-1.07, 1.88, 26.61], [-2.16, 3.75, 25.76], [-3.24, 1.88, 24.92], [-1.07, 1.88, 24.05], [-2.16, 3.75, 23.31], [-3.24, 1.87, 22.49], [-1.05, 1.86, 21.51], [-4.32, 3.75, 34.17], [-5.4, -1.87, 33.32], [-6.49, -3.75, 32.47], [-4.32, 3.75, 31.63], [-5.4, -1.87, 30.78], [-6.49, -3.75, 29.93], [-4.32, 3.75, 29.08], [-5.4, -1.87, 28.24], [-6.49, -3.75, 27.39], [-4.32, 3.75, 26.61], [-5.4, -1.87, 25.76], [-6.49, -3.75, 24.92], [-4.32, 3.75, 24.05], [-5.41, -1.88, 23.32], [-6.49, -3.75, 22.46], [-4.35, 3.74, 21.51], [-4.32, 0.0, 34.17], [-5.4, 1.88, 33.32], [-6.49, 0.0, 32.47], [-4.32, 0.0, 31.63], [-5.4, 1.88, 30.78], [-6.49, 0.0, 29.93], [-4.32, 0.0, 29.08], [-5.4, 1.88, 28.24], [-6.49, 0.0, 27.39], [-4.32, 0.0, 26.61], [-5.4, 1.88, 25.76], [-6.49, 0.0, 24.92], [-4.32, 0.0, 24.05], [-5.41, 1.89, 23.32], [-6.48, 0.01, 22.49], [-4.32, 0.0, 21.53]], "largest_force_eV_per_A": 0.044}, "notes_on_the_results": {"warnings": ["Sb has few states at its Fermi level, which its faces, strain or doping can therefore move, and it's calculated without spin–orbit coupling.", "The joined cell has rearranged, moving an atom of Sb in Sb by 1.8 Å, and another search could end elsewhere."]}, "run_times": ["structure search with the learned potential PET-MAD and D3 (88 atoms): 194 s on 16 vCPUs (AMD EPYC).", "r²SCAN+rVV10 relaxation of a slab in our DFT code, 6 runs (24 to 88 atoms): 87 to 4,694 s each on 16 vCPUs (Intel Xeon).", "r²SCAN+rVV10 single point of a slab in our DFT code, 2 runs (88 atoms): 676 to 1,142 s each on 60 vCPUs (AMD EPYC, Intel Xeon).", "r²SCAN+rVV10 single point of a slab in our DFT code, 3 runs (24 to 64 atoms): 94 to 1,295 s each on 16 vCPUs (Intel Xeon)."]}